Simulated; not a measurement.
{"formula": "La2Pd3AlSn4", "space_group": "P-4m2", "property": "Mössbauer parameters", "of": {"nucleus": "119Sn"}, "method": {"name": "r²SCAN", "program": "dft", "known_error": "In our tests its isomer shifts missed 27 measured ones by 0.12 mm/s on average, and its splittings were typically a quarter off, and too large for tin(II)."}, "notes": ["The parameters are for atoms at rest. Velocities are for the γ ray of 23.87 keV. The splitting has the sign of eQVzz, for the excited level's tabulated quadrupole moment Q of −132 mb (Stone, IAEA, INDC(NDS)-0833, 2021). A site's number counts its element's sites in the structure's order.", "The isomer shift is against CaSnO₃ or SnO₂, from the density at the nucleus by a straight line that is fitted to the measured shifts of 27 sites. How well it ranks similar crystals hasn't been tested.", "Spin–orbit coupling is left out, which can move the gradients at and beside Sn. In our tests it moved some heavy elements' by next to nothing, and Bi's in Bi₂Se₃ by over half."], "values": {"sites": {"Sn1": {"isomer_shift_mm_per_s": 1.77, "quadrupole_splitting_mm_per_s": 1.31, "Vzz_1e21_V_per_m2": -15.8, "asymmetry": 0, "Vzz_axis": "along c"}, "Sn2": {"isomer_shift_mm_per_s": 1.78, "quadrupole_splitting_mm_per_s": 1.29, "Vzz_1e21_V_per_m2": -15.6, "asymmetry": 0, "Vzz_axis": "along c"}, "Sn3": {"isomer_shift_mm_per_s": 1.7, "quadrupole_splitting_mm_per_s": -0.31, "Vzz_1e21_V_per_m2": 3.72, "asymmetry": 0.24, "Vzz_axis": "at right angles to c"}}, "mean_isomer_shift_mm_per_s": 1.74}, "structure": {"cell": {"a": 4.445, "c": 11.581}, "sites": [["La", "2g", 0, 0.5, 0.252], ["Pd", "1a", 0, 0, 0], ["Pd", "2g", 0, 0.5, 0.635], ["Al", "1b", 0.5, 0.5, 0], ["Sn", "1c", 0.5, 0.5, 0.5], ["Sn", "1d", 0, 0, 0.5], ["Sn", "2g", 0, 0.5, 0.8612]], "relaxed_in": "r²SCAN", "starting_structure": "a calculated one from the Alexandria database"}, "ground_state": {"method": "r²SCAN", "program": "dft", "energy_above_hull_meV_per_atom": 71, "magnetic_order": "none"}, "notes_on_the_results": {"notes": ["By Löwdin's projections, Sn1's valence shell holds 1.37 s and 2.80 p electrons, of which the p orbital along the axis of Vzz holds 1.09 electrons, and the two across it 0.85 each on average; Sn2's valence shell holds 1.37 s and 2.79 p electrons, of which the p orbital along the axis of Vzz holds 1.09 electrons, and the two across it 0.85 each on average; Sn3's valence shell holds 1.27 s and 2.97 p electrons, of which the p orbital along the axis of Vzz holds 0.93 electrons, and the two across it 1.02 each on average. These counts move charge from anions to cations, so they compare only between sites with like neighbours, and to about 0.03 electron. In our tests such counts followed large changes of a gradient, but not always those of about 10%. In a few test crystals an s electron was worth about +3.6 mm/s of shift, and a p electron −0.4."]}, "run_times": {"this_property": ["r²SCAN single point with electric field gradients (10 atoms, 1,620 k-points): 45 s on 16 vCPUs (Intel Xeon).", "r²SCAN single point with electric field gradients (10 atoms, 784 k-points): 1.7 min on 4 vCPUs (Intel Xeon).", "r²SCAN single point (10 atoms, 384 k-points): 92 s on 4 vCPUs (Intel Xeon).", "Together these used 25 vCPU-minutes."]}}